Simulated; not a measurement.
{"formula": "WMoB", "space_group": "Fmmm", "property": "orbital make-up of the electronic states", "method": {"name": "r²SCAN, with Löwdin's projections of the states", "program": "our DFT code", "known_error": "In our tests on 61 crystals, our DFT code and VASP agreed within 0.05 eV on a centre and 1 point on a share nine times in ten, but another choice of orbitals often changes a share by 10 to 60% of itself, and typically moves a centre by 0.1 eV, or by 0.3 for an early metal's d and 0.7 for a metal's p."}, "notes": ["Our DFT code projects the states on free atoms' orbitals, made orthogonal by Löwdin's method, and our own script averages over energy, so counts and shares are approximate.", "A shell's centre is the mean energy of the middle 80% of its filled states, over all its element's atoms, and its marks are the means around their 10% and 90% points. Its count includes its share of the bonds, so a formally empty shell has one too.", "Energies are from the Fermi level, and states are counted down to −17 eV. A shell may have gaps between its marks, so its centre is a mean and needn't be a level. Weight in a distant band can pull a mark far out, and the centre too.", "Densities of states are of both spins, and are converged to about 5%, except beside narrow peaks and in dips. Those at the Fermi level are averaged over about 0.1 eV, so beside a steep edge they take in its tail.", "The rest of the states lies in shells that aren't named, such as most elements' outer s, or in no orbital, as between the atoms. Most metals' empty p shells aren't projected on, so their neighbours' counts and shares take in part of that weight.", "These states are calculated without spin–orbit coupling, which would split W 5d."], "values": {"filled_shells": {"W 5d": {"electrons_per_atom": 4.8, "centre_eV": -3.42, "lower_mark_eV": -6.6, "upper_mark_eV": -0.9}, "Mo 4d": {"electrons_per_atom": 5.1, "centre_eV": -3.29, "lower_mark_eV": -6.5, "upper_mark_eV": -0.8}, "B 2p": {"electrons_per_atom": 2.5, "centre_eV": -4.52, "lower_mark_eV": -7.8, "upper_mark_eV": -2.3}}, "states_at_the_fermi_level_per_eV_per_atom": 0.61, "mean_states_per_eV_per_atom_in_ranges_from_the_fermi_level": {"−1.5 to 0 eV": 0.46, "−0.3 to 0 eV": 0.58, "0 to 0.3 eV": 0.59, "0 to 1.5 eV": 0.53}, "shares_at_the_fermi_level_percent": {"Mo 4d": 48, "W 5d": 41, "B 2p": 5, "the rest": 6}, "states_at_the_fermi_level_per_eV_per_atom_of_its_element": {"W 5d": 0.75, "Mo 4d": 0.88, "B 2p": 0.099}}, "structure": {"cell": {"a": 4.754, "b": 7.811, "c": 7.89}, "sites": [["W", "8i", 0, 0, 0.1693], ["Mo", "8h", 0, 0.3293, 0], ["B", "8f", 0.25, 0.25, 0.25]], "relaxed_in": "r²SCAN", "starting_structure": "a calculated one from the Materials Project"}, "ground_state": {"method": "r²SCAN", "program": "our DFT code", "energy_above_hull_meV_per_atom": 49, "magnetic_order": "none"}, "notes_on_the_results": {"notes": ["Within 1.5 eV of the Fermi level the density of states, per eV and atom and averaged over about 0.1 eV, is highest (0.61) at the Fermi level. Within 1.5 eV of the Fermi level it is lowest (0.26) at −0.70 eV."]}, "run_times": {"this_property": ["Our DFT code, r²SCAN single point with density of states (6 atoms, 10×10×10 k-mesh, 18×18×18 k-mesh for the density of states): 16 s on 16 vCPUs (AMD EPYC)."]}}